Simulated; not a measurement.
{"material": "amorphous SiO₂/largely crystalline HfO₂ with an oxide layer of 50% Ba and 50% Sc", "family": "dipole layers between amorphous silica and largely crystalline hafnia", "design": {"dopant": "Sc", "codopant": "Ba", "share": 50}, "added_cations_1e14_per_cm2": {"Ba": 3.63, "Sc": 3.63}, "method": "Learned potentials made this structure. NEP89 quenched the two films, and PET-MAD relaxed them, and then, with every mass set to 25 u, melted the middle of the stack at 5000 K, held it at 3200 K for 4.5 ps, cooled it to 1400 K in 9 ps and then to 100 K, and relaxed it. r²SCAN at 500 eV (PAW, Γ point, dipole correction) then relaxed it for up to 12 steps, towards 0.12 eV/Å. Atoms tagged 0 stayed where the potentials put them, and those tagged 2 moved as one body. The undoped stacks' and crystalline oxides' values were calculated beforehand in the DFT code, with the same PAW files. A threshold shift is the vacuum step of a blank, which is the same stack with a layer of HfO₂, less this stack's.", "check_against_measurements": "This method missed its check: for six elements, differences between mean shifts were 0.32 V off, where 0.25 was allowed and predicting no change gives 0.44. That supports a large change's direction, and not its size. The other quantities are unchecked. No measured shift was compared for Ba. Measured with Sc alone, in other stacks: −0.05 V for a whole film of its oxide, with fixed charge taken out (Adachi et al., ECS Transactions 11(4), 157, 2007).", "limits": "There is no silicon channel, gate metal or fixed charge, and the layer was put at the interface by hand. The potentials have no explicit long-range electrostatics. PET-MAD's energies favour large dipoles more than r²SCAN's do, so it probably exaggerates differences between layers. The slab's free faces can set its gap. The melt's height is fixed by an assumed volume for each oxide, which the added thickness mostly repeats.", "note": "This is one small glass. Its step scatters from glass to glass by 0.6 to 1.2 V, depending on the layer, so only the mean of many is a prediction. A state's shares are as the DFT code divides it among the atoms, and another division would give other shares.", "zero_of_the_shifts": "The blank only adds HfO₂ to HfO₂, which should shift nothing, yet its vacuum step lies 0.26 ± 0.05 V from that of the stack with no layer, for an unknown cause. So the zero of these shifts is unsure by about that much, and those from the blank were mostly more negative than the measured ones.", "threshold_shift_of_all_cells_V": {"mean": -0.88, "standard_error": 0.081, "cells": 128, "mean_from_the_stack_with_no_layer": -0.615}, "r2SCAN": {"vacuum_step_hafnia_less_silica_eV": -0.422, "slab_gap_eV": 3.924, "highest_filled_state_shares": {"O": 0.94, "Si": 0.01, "Hf": 0.02, "Sc": 0.02, "Ba": 0.01}, "lowest_empty_state_shares": {"O": 0.6, "Si": 0.38, "Hf": 0.0, "Sc": 0.0, "Ba": 0.01}, "threshold_shift_V": -0.844, "largest_force_left_eV_per_angstrom": 0.082, "dopants": {"Ba": {"effective_coordination_number": 5.66, "oxygen_bond_angstrom": 2.747, "share_of_its_oxygens_on_Si": 0.59, "share_of_its_oxygens_on_Hf": 0.45}, "Sc": {"effective_coordination_number": 5.05, "oxygen_bond_angstrom": 2.085, "share_of_its_oxygens_on_Si": 0.42, "share_of_its_oxygens_on_Hf": 0.53}}, "Si_O_Si_bridges": 43, "oxygens_on_one_Si": 10, "O_O_bonds": 0}, "structure_from_the_learned_potentials": {"cell_angstrom": [10.5, 10.5, 29.0], "elements": "O O Si O O O O O O Si Si O Si Si Si O O O Si O O O Si O O O Si Si O O Si O O O Si O Si O O Si O O O O O Si O Si O Si Si O O Si Si Si O O O O O Si O O O O Si Si O O O O Hf O O Hf Hf O O Hf O O O Hf O O O O O O O O O Hf O O O Hf Hf O O Hf O Hf O O Hf O Hf O Hf O O O Hf O Hf Hf O O O O O Hf Hf O Hf Hf Hf Hf O O O O O O Hf O O O O Hf O O O O Sc Ba O Ba Sc O O O Sc O O Sc Ba Ba O O", "tags": "011110111000001011111011111000010110111000100010011000110110111011010101211221211111222112112222112221111222212121111222221121121111112211222222111111111111111111", "positions_angstrom": [[4.499, 5.243, 7.993], [1.78, 2.831, 9.906], [5.012, 4.265, 12.087], [7.601, 10.148, 14.468], [4.387, 8.606, 11.885], [5.368, 9.921, 7.823], [7.93, 6.286, 11.144], [8.831, 0.229, 9.838], [10.426, 5.851, 10.257], [0.792, 3.009, 8.644], [7.914, 2.068, 6.37], [8.447, 5.785, 8.503], [2.76, 0.124, 5.629], [0.438, 2.083, 5.859], [8.956, 6.467, 9.888], [2.792, 8.955, 5.216], [1.715, 5.553, 12.217], [9.058, 8.089, 9.674], [1.378, 6.349, 10.837], [6.781, 7.978, 13.028], [1.21, 7.877, 11.264], [0.823, 3.657, 5.474], [5.117, 8.522, 10.462], [5.937, 1.207, 9.824], [8.592, 9.394, 12.027], [7.902, 2.239, 11.212], [1.459, 1.679, 11.04], [3.788, 9.513, 8.017], [1.086, 4.467, 7.925], [6.609, 2.054, 5.364], [2.963, 7.455, 6.047], [5.118, 7.06, 9.773], [4.731, 3.863, 5.739], [5.574, 2.752, 12.044], [4.173, 5.771, 9.493], [4.02, 1.155, 5.211], [2.54, 5.169, 13.57], [0.78, 1.359, 14.568], [6.661, 9.053, 10.239], [8.201, 5.135, 7.046], [9.337, 1.757, 5.616], [6.716, 5.608, 6.477], [10.368, 1.791, 11.514], [8.079, 3.522, 7.074], [2.84, 0.066, 7.248], [6.01, 0.874, 8.239], [4.628, 4.652, 10.571], [5.057, 2.26, 5.897], [9.622, 5.495, 6.276], [9.198, 1.73, 10.374], [6.403, 1.582, 11.338], [3.342, 8.028, 7.524], [1.396, 0.926, 5.169], [5.08, 5.308, 6.464], [2.121, 0.936, 13.756], [7.351, 6.42, 12.688], [7.493, 1.018, 7.56], [1.688, 0.27, 10.37], [6.062, 5.357, 12.742], [1.676, 6.366, 6.063], [2.601, 6.113, 9.777], [7.262, 9.591, 13.029], [9.756, 2.778, 9.27], [4.261, 6.503, 5.666], [3.875, 9.372, 9.65], [8.429, 5.995, 13.782], [0.707, 5.04, 6.413], [8.286, 9.3, 10.404], [0.707, 1.94, 7.441], [2.238, 1.922, 12.419], [5.08, 1.998, 7.51], [6.354, 0.242, 12.256], [9.18, 4.642, 22.292], [0.082, 7.685, 18.612], [7.21, 2.242, 18.271], [3.928, 2.055, 23.398], [7.428, 2.056, 23.4], [5.724, 10.457, 20.122], [5.677, 6.004, 23.772], [1.958, 8.872, 18.101], [2.243, 2.06, 20.041], [5.528, 7.344, 19.444], [2.362, 7.275, 19.538], [9.196, 9.054, 18.186], [0.424, 8.778, 22.016], [9.181, 3.199, 23.822], [3.928, 8.777, 22.013], [2.238, 4.742, 20.13], [5.955, 2.475, 15.686], [3.932, 6.056, 21.814], [2.861, 3.418, 16.437], [0.908, 5.01, 17.842], [7.422, 8.776, 22.014], [9.173, 9.89, 22.299], [7.426, 6.057, 21.814], [9.174, 0.756, 23.772], [7.765, 7.681, 18.513], [0.635, 6.052, 19.593], [5.676, 9.894, 22.302], [7.432, 3.527, 22.006], [2.177, 3.197, 23.815], [0.482, 1.141, 19.799], [5.407, 10.475, 16.56], [3.79, 0.585, 19.693], [0.616, 2.388, 18.061], [0.428, 6.058, 21.812], [5.681, 4.644, 22.291], [5.677, 0.759, 23.778], [0.425, 7.301, 23.402], [9.081, 10.081, 20.13], [3.926, 7.302, 23.402], [3.903, 9.386, 18.505], [9.172, 8.445, 23.826], [5.691, 4.868, 20.17], [8.9, 3.266, 18.064], [2.07, 10.048, 20.173], [7.319, 5.992, 19.54], [0.426, 2.054, 23.396], [2.176, 6.002, 23.768], [3.93, 3.526, 22.004], [2.176, 0.755, 23.769], [0.424, 0.807, 21.813], [9.239, 5.177, 20.049], [7.52, 0.9, 19.701], [7.423, 7.301, 23.403], [7.496, 10.216, 17.997], [2.275, 5.535, 16.362], [2.176, 9.889, 22.297], [5.83, 8.826, 17.946], [4.01, 6.125, 19.689], [7.716, 4.896, 17.889], [9.201, 2.202, 19.823], [2.018, 7.505, 16.604], [9.697, 9.572, 16.313], [3.934, 0.807, 21.815], [2.176, 8.444, 23.825], [2.435, 3.365, 18.441], [0.369, 10.291, 18.361], [7.424, 0.807, 21.816], [0.428, 3.527, 22.002], [5.673, 8.448, 23.831], [2.18, 4.641, 22.291], [9.177, 6.004, 23.77], [5.679, 3.201, 23.817], [1.336, 4.741, 14.599], [1.91, 9.878, 13.24], [4.2, 1.701, 16.216], [9.742, 3.394, 13.895], [3.684, 5.274, 17.883], [5.945, 5.113, 15.878], [2.491, 9.311, 11.388], [3.329, 6.186, 14.578], [9.05, 2.272, 16.319], [3.734, 4.187, 13.066], [0.438, 0.806, 16.503], [4.016, 1.992, 18.306], [2.179, 10.345, 16.641], [7.132, 0.999, 16.197], [10.226, 8.416, 14.184], [4.092, 8.856, 14.824], [5.564, 7.614, 16.517], [3.538, 1.016, 14.469]]}, "structure_after_r2SCAN": {"cell_angstrom": [10.5, 10.5, 29.0], "elements": "O O Si O O O O O O Si Si O Si Si Si O O O Si O O O Si O O O Si Si O O Si O O O Si O Si O O Si O O O O O Si O Si O Si Si O O Si Si Si O O O O O Si O O O O Si Si O O O O Hf O O Hf Hf O O Hf O O O Hf O O O O O O O O O Hf O O O Hf Hf O O Hf O Hf O O Hf O Hf O Hf O O O Hf O Hf Hf O O O O O Hf Hf O Hf Hf Hf Hf O O O O O O Hf O O O O Hf O O O O Sc Ba O Ba Sc O O O Sc O O Sc Ba Ba O O", "tags": "011110111000001011111011111000010110111000100010011000110110111011010101211221211111222112112222112221111222212121111222221121121111112211222222111111111111111111", "positions_angstrom": [[4.499, 5.243, 7.993], [1.865, 2.693, 9.799], [5.154, 4.218, 12.048], [8.093, 10.081, 14.343], [4.544, 8.537, 11.834], [5.368, 9.921, 7.823], [8.056, 6.304, 11.124], [8.942, 0.21, 9.735], [10.511, 5.843, 10.159], [0.792, 3.009, 8.644], [7.914, 2.068, 6.37], [8.447, 5.785, 8.503], [2.76, 0.124, 5.629], [0.438, 2.083, 5.859], [9.038, 6.466, 9.842], [2.792, 8.955, 5.216], [1.647, 5.263, 12.142], [9.169, 8.068, 9.546], [1.437, 6.235, 10.849], [6.985, 7.951, 13.012], [1.328, 7.724, 11.425], [0.823, 3.657, 5.474], [5.245, 8.49, 10.401], [6.01, 1.179, 9.836], [8.772, 9.317, 11.88], [8.054, 2.135, 11.242], [1.614, 1.481, 10.885], [3.788, 9.513, 8.017], [1.086, 4.467, 7.925], [6.609, 2.054, 5.364], [2.963, 7.455, 6.047], [5.229, 7.035, 9.706], [4.731, 3.863, 5.739], [5.744, 2.719, 12.036], [4.274, 5.742, 9.508], [4.02, 1.155, 5.211], [2.624, 5.057, 13.446], [1.296, 1.402, 14.452], [6.774, 9.039, 10.142], [8.201, 5.135, 7.046], [9.337, 1.757, 5.616], [6.716, 5.608, 6.477], [10.556, 1.65, 11.455], [8.079, 3.522, 7.074], [2.84, 0.066, 7.248], [6.01, 0.874, 8.239], [4.801, 4.607, 10.522], [5.057, 2.26, 5.897], [9.622, 5.495, 6.276], [9.328, 1.661, 10.373], [6.538, 1.519, 11.352], [3.342, 8.028, 7.524], [1.396, 0.926, 5.169], [5.08, 5.308, 6.464], [2.538, 0.836, 13.593], [7.483, 6.37, 12.67], [7.493, 1.018, 7.56], [1.718, 0.053, 10.22], [6.17, 5.341, 12.699], [1.676, 6.366, 6.063], [2.713, 6.077, 9.841], [7.533, 9.539, 12.969], [9.796, 2.804, 9.318], [4.261, 6.503, 5.666], [3.956, 9.326, 9.639], [8.555, 5.884, 13.74], [0.707, 5.04, 6.413], [8.401, 9.274, 10.282], [0.707, 1.94, 7.441], [2.585, 1.655, 12.147], [5.08, 1.998, 7.51], [6.548, 0.171, 12.266], [9.796, 4.474, 22.097], [0.694, 7.578, 18.517], [7.792, 2.083, 18.118], [4.545, 1.887, 23.203], [8.045, 1.888, 23.205], [6.33, 10.305, 19.935], [6.294, 5.836, 23.578], [2.555, 8.77, 18.003], [2.866, 1.921, 19.845], [6.152, 7.183, 19.229], [2.973, 7.147, 19.425], [9.789, 8.89, 17.983], [1.041, 8.61, 21.821], [9.797, 3.031, 23.627], [4.544, 8.609, 21.818], [2.849, 4.595, 19.937], [6.456, 2.322, 15.487], [4.548, 5.888, 21.619], [3.433, 3.315, 16.231], [1.462, 4.908, 17.676], [8.039, 8.608, 21.82], [9.789, 9.722, 22.104], [8.042, 5.889, 21.619], [9.79, 0.588, 23.577], [8.372, 7.491, 18.242], [1.248, 5.924, 19.441], [6.292, 9.726, 22.108], [8.049, 3.359, 21.811], [2.794, 3.029, 23.621], [1.1, 1.016, 19.62], [5.939, 10.338, 16.406], [4.415, 0.452, 19.484], [1.191, 2.288, 17.901], [1.045, 5.89, 21.618], [6.297, 4.476, 22.096], [6.293, 0.591, 23.584], [1.041, 7.133, 23.208], [9.664, 9.876, 19.942], [4.543, 7.134, 23.207], [4.517, 9.218, 18.355], [9.789, 8.277, 23.632], [6.299, 4.72, 19.965], [9.498, 3.107, 17.937], [2.675, 9.922, 19.973], [7.927, 5.843, 19.354], [1.043, 1.886, 23.201], [2.792, 5.834, 23.574], [4.547, 3.358, 21.809], [2.793, 0.587, 23.574], [1.041, 0.639, 21.618], [9.851, 5.001, 19.859], [8.129, 0.71, 19.517], [8.039, 7.133, 23.208], [8.096, 10.054, 17.787], [2.766, 5.424, 16.214], [2.792, 9.721, 22.102], [6.415, 8.667, 17.711], [4.614, 5.994, 19.506], [8.319, 4.732, 17.717], [9.794, 2.022, 19.672], [2.694, 7.392, 16.556], [10.342, 9.396, 16.118], [4.55, 0.639, 21.62], [2.792, 8.276, 23.63], [3.052, 3.232, 18.247], [0.926, 10.176, 18.182], [8.04, 0.639, 21.621], [1.045, 3.359, 21.807], [6.29, 8.28, 23.636], [2.796, 4.473, 22.096], [9.793, 5.836, 23.576], [6.295, 3.033, 23.622], [1.583, 4.584, 14.605], [2.168, 9.769, 13.212], [4.686, 1.516, 16.005], [10.022, 3.224, 13.833], [4.239, 5.135, 17.706], [6.479, 4.91, 15.866], [2.615, 9.193, 11.359], [3.392, 6.218, 14.27], [9.594, 2.106, 16.189], [3.825, 4.089, 12.941], [1.004, 0.69, 16.342], [4.621, 1.87, 18.1], [2.819, 10.337, 16.566], [7.646, 0.897, 16.089], [10.452, 8.213, 13.962], [4.426, 8.692, 14.703], [6.082, 7.464, 16.295], [3.998, 0.883, 14.215]]}, "run_times": ["melt and quench of 2 cells with the learned potential PET-MAD, 64 runs (162 atoms): 1,989 to 7,762 s each on 4 vCPUs (AMD EPYC, Intel Xeon).", "r²SCAN relaxation, 128 runs (162 atoms): 109 to 644 s each on 16 vCPUs (AMD EPYC, Intel Xeon).", "HSE06 single point, 4 runs (162 atoms): 524 to 730 s each on 16 vCPUs (AMD EPYC)."]}